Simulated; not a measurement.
{"formula": "Tl2HfSe3", "space_group": "P2_1/m", "property": "point defect", "of": {"defect": "Se vacancy", "site": ["Se", "2e", 0.1307, 0.25, 0.69]}, "method": {"name": "r²SCAN+rVV10 supercell at one k-point, searched from several starting structures in PBEsol, corrected for its size, and set against HSE06's band edges", "program": "VASP 6.6.1, with our DFT code for the band edges and the permittivity, and pydefect 0.10.1 for the correction", "known_error": "Seven anion vacancies' levels were 0.6 eV from measured ones on average; formation energies were 0.5 eV off for Schottky and Frenkel pairs, nearly all in halides, and a like calculation of neutral oxygen vacancies was 0.8 eV off."}, "notes": ["Charges from +2 to 0 were calculated, in a supercell of 48 atoms whose images lie 11.3 Å apart. There, at one mean-value k-point, away from Γ, VASP relaxed nine defect structures with PBEsol, and then, with r²SCAN+rVV10, the best at each charge that the defect held. A relaxation stops, often at its first step in the second functional, once it is predicted to gain under 4 meV more in the first or 8 meV in the second, and that gain is counted. One that runs out of steps may have up to 50 meV left. The size correction (after Kumagai and Oba) uses a static permittivity of 21 to 29 by axis. Of three sites it is on the one that is lowest at a charge of +2, by 0.53 and 0.69 eV in PBEsol. Its other charges were started only there, and on another site its levels may differ.", "The remaining notes are on the crystal's structure and ground state.", "Without spin–orbit coupling, a narrow gap in r²SCAN+rVV10 of a compound of Sb, Te, Hg or Tl can be too wide as well as too narrow.", "With spin–orbit coupling a gap in r²SCAN+rVV10 is usually too narrow, so it needn't be nearer the real one than the gap without."], "caution": "Some of these results are doubtful; see the notes after them.", "values": {"host_band_gap_eV": 1.02, "stable_charges": [2, 1, 0], "further_charges_may_be_stable": true, "transition_levels": [{"charges": "+2/+1", "above_valence_band_eV": 0.45, "below_conduction_band_eV": 0.57}, {"charges": "+1/0", "above_valence_band_eV": null, "below_conduction_band_eV": null}], "formation_energy_with_fermi_level_at_valence_band_top_eV": {"+2": 0.34, "+1": 0.8, "0": null}, "formation_energy_with_fermi_level_in_mid_gap_eV": 1.31, "growth_for_these_energies": {"favours_the_defect": "most", "chemical_potentials_from_elements_at_0_K_eV": {"Se": -1.53}, "in_equilibrium_with": ["elemental Tl", "solid HfSe₂ from the Materials Project"]}, "opposite_growth": {"chemical_potentials_from_elements_at_0_K_eV": {"Se": 0.0}, "in_equilibrium_with": ["elemental Se"], "adds_to_formation_energy_eV": 1.53}, "unpaired_electrons": {"+2": 0, "+1": 1, "0": 0}, "capture_of_a_carrier": {"charge_before": 2, "captures": "electron", "zero_phonon_line_eV": 0.57, "relaxation_energy_eV": 0.39, "mean_phonon_energy_meV": 7, "huang_rhys_factor": 54.7, "classical_barrier_to_nonradiative_capture_eV": 0.02, "emission_peak_if_radiative_eV": null, "emission_width_at_300_K_eV": null}}, "structure": {"cell": {"a": 8.146, "b": 3.882, "c": 10.623, "beta": 97.39}, "sites": [["Tl", "2e", 0.0639, 0.25, 0.1587], ["Tl", "2e", 0.7504, 0.25, 0.5038], ["Hf", "2e", 0.4101, 0.25, 0.8345], ["Se", "2e", 0.1307, 0.25, 0.69], ["Se", "2e", 0.4526, 0.25, 0.2891], ["Se", "2e", 0.6913, 0.25, 0.0139]], "relaxed_in": "r²SCAN+rVV10", "starting_structure": "a measured one from the Crystallography Open Database"}, "ground_state": {"method": "r²SCAN+rVV10", "program": "our DFT code", "energy_above_hull_meV_per_atom": 0, "magnetic_order": "none"}, "notes_on_the_results": {"notes": ["Aligned by the mean electrostatic potential, HSE06's valence-band top lies 0.08 eV below r²SCAN+rVV10's, and its conduction-band bottom 0.20 eV above r²SCAN+rVV10's, whose gap is 0.75 eV with the supercell's settings. These values leave out spin–orbit coupling, which narrows the ground state's gap by 0.13 eV. Unless it is said below, a deep level stays put while those edges move, so its depth changes by that edge's shift.", "It isn't clear whether one of its orbitals shifts with a band edge from r²SCAN to HSE06, which leaves its donor level and its acceptor level unsettled.", "At a charge of +2, its nearest Hf (at first 2.58 Å away) moves about 0.55 Å outwards, and its 4 nearest Tl (at first 3.08 Å away) move about 0.15 Å outwards. At a charge of +1, with one unpaired electron and 64% of the atoms' spin on one Hf and four Tl, its nearest Hf (at first 2.58 Å away) moves about 0.5 Å outwards, and its 4 nearest Tl (at first 3.08 Å away) move by 0.1 to 0.4 Å inwards. At a charge of 0, its nearest Hf (at first 2.58 Å away) moves about 0.4 Å outwards, and its 4 nearest Tl (at first 3.08 Å away) move about 0.4 Å inwards.", "At a charge of +2 the defect can capture an electron from the conduction-band bottom, which frees 0.57 eV. The atoms then move, by 12.2 amu^½ Å in mass-weighted distance, and give 0.39 eV to phonons, so the emission peaks at 0.19 eV. Of that relaxation, 0.10 eV is the correction for the cell's size, mostly for the ions' polarisation beyond it. The motion and its forces are only those within the cell. By the forces that set off that motion, the phonons' mean energy is 7 meV, and so the Huang–Rhys factor is 55. That makes the band 0.12 eV wide at half its height in the cold, and 0.33 eV at 300 K. The two states' parabolas cross 0.02 eV up, which is the classical barrier to capture without light. Any error in HSE06's gap passes into these energies. Stiff modes rule the phonons' mean energy, so the Huang–Rhys factor is a lower bound. By these energies so much of what the capture frees goes to phonons that it would hardly give light, so its peak and width are only for information. In our tests in GaN, this method's emission peaks were 0.15 to 0.9 eV too low.", "No run was made at a negative charge, since the search stops where PBEsol shows no level of the defect's own for more electrons, so such a state isn't ruled out.", "These numbers aren't settled, and are only for information. With the Fermi level at the valence-band top, the formation energy came out at 1.44 eV at a charge of 0. Counted from the valence-band top, the runs put the level (+1/0) at 0.64 eV."]}, "run_times": {"this_property": ["Our DFT code, r²SCAN single point, 2 runs (12 atoms): 16 s (30 k-points) and 35 s (120 k-points) on 4 vCPUs (AMD EPYC).", "Our DFT code, r²SCAN single point with band energies (12 atoms, 72 k-points, bands at 137 k-points): 18 s on 16 vCPUs (AMD EPYC).", "Our DFT code, r²SCAN single point with band energies (12 atoms, 72 k-points, bands at 28 k-points): 30 s on 4 vCPUs (AMD EPYC).", "Our DFT code, HSE06 single point with band energies (12 atoms, 48 k-points, bands at 1 k-point): 3.3 min on 16 vCPUs (AMD EPYC).", "Our DFT code, r²SCAN single point with band energies (12 atoms, 70 k-points, bands at 4 k-points): 19 s on 4 vCPUs (AMD EPYC).", "Our DFT code, r²SCAN DFPT Γ-point phonons, permittivity and Born charges with their ground state (12 atoms, 72 k-points, 270-point k-mesh for the density and further k-points of its own for the field's response): 11 s on one H100 GPU.", "pydefect, finite-size charge corrections, 10 runs: 2 to 3 s each on 4 vCPUs, summing to 22 s.", "Its runs, timed or not, include those on the perfect crystal, and any on an element, but not those behind its hull of competing phases."]}}